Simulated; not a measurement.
{"formula": "CaEu2SbO6", "space_group": "P2_1/c", "property": "relaxed structure and formation energy", "method": {"name": "r²SCAN", "program": "dft", "known_error": "On oxides and halides in our tests, it missed measured formation enthalpies by 0.07 eV per atom and volumes by 1% on average. Its competing phases and elements may have used any of our builds. Put on one zero, their energies agreed within 0.13 meV per atom in nine of ten, but about one magnetic run in fifty ended in another state."}, "notes": ["A learned potential took the relaxation's first steps, and DFT finished it. No distortion of lower symmetry was looked for, except any that an order of spins or orbitals brings, so the crystal may be unstable against one.", "The values with spin–orbit coupling rest on a further run, with no atom moved and the spins started along c. All the others leave it out.", "The hull is built from a list of measured and predicted phases of these elements, in the same method. Most of those were relaxed by a learned potential and then loosely by DFT, which in a few left the potential's cell as it was.", "A label such as O1 counts that element's sites, in the structure's order.", "Our list of phases has no other structure of this formula, so none was compared.", "r²SCAN can make the volume of a compound of divalent Eu 5% too small. It also binds trivalent Eu too weakly, by about 0.6 eV for each Eu atom beyond its usual error, in our test against measurement.", "r²SCAN can choose the wrong magnetic order in a metal."], "caution": "Some of these results are doubtful; see the notes after them.", "structure": {"cell": {"a": 5.675, "b": 5.908, "c": 9.959, "beta": 124.93}, "sites": [["Ca", "2a", 0, 0, 0], ["Eu", "4e", 0.2615, 0.0537, 0.7475], ["Sb", "2d", 0.5, 0, 0.5], ["O", "4e", 0.1601, 0.0469, 0.2699], ["O", "4e", 0.2655, 0.6806, 0.0509], ["O", "4e", 0.3888, 0.2191, 0.0637]], "relaxed_in": "r²SCAN", "before_relaxation": {"source": "a guess, made by putting other elements into another crystal's structure, and relaxing or resizing it with learned potentials", "space_group": "P2_1/c", "cell": {"a": 5.706, "b": 5.877, "c": 9.964, "beta": 124.86}, "sites": [["Ca", "2a", 0, 0, 0], ["Eu", "4e", 0.2625, 0.0516, 0.7482], ["Sb", "2d", 0.5, 0, 0.5], ["O", "4e", 0.1596, 0.0456, 0.2709], ["O", "4e", 0.2715, 0.6827, 0.0536], ["O", "4e", 0.3874, 0.22, 0.0642]]}}, "values": {"formation_energy_eV_per_atom": -2.824, "energy_above_hull_meV_per_atom": 0, "cohesive_energy_eV_per_atom": 5.43, "band_gap_eV": 0.0, "states_at_fermi_level_per_eV_per_atom": 1.04, "unenhanced_sommerfeld_coefficient_mJ_per_K2_per_mol_of_atoms": 2.46, "density_g_per_cm3": 6.82, "volume_Å3_per_atom": 13.69, "magnetic_order": "antiferromagnetic", "kind_of_order_is_decided_in_this_method": false, "net_moment_μB_per_formula_unit": 0.0, "formation_energy_with_spin_orbit_eV_per_atom": -2.828, "band_gap_with_spin_orbit_eV": 0.0, "states_at_fermi_level_with_spin_orbit_per_eV_per_atom": 1.04, "dimensions_of_bonding": 3, "is_polar": false, "nearest_neighbours_Å": {"Sb–O": 1.98, "Ca–O": 2.28, "Eu–O": 2.37}, "neighbours": {"Ca": "6 O (2 at 2.28 and 4 at 2.31 Å) [CaO₆ octahedron, angles 86 to 94°]", "Eu": "8 O at 2.37 to 2.97 Å [1 more O at 3.44 Å]", "Sb": "6 O (2 at 1.98 and 4 at 2.00 Å) [SbO₆ octahedron]", "O1": "1 Sb at 2.00 Å, 1 Ca at 2.31 Å and 2 Eu at 2.37 and 2.47 Å", "O2": "1 Sb at 1.98 Å, 1 Ca at 2.28 Å and 3 Eu (1 at 2.41, 1 at 2.74 and 1 at 2.86 Å)", "O3": "1 Sb at 2.00 Å, 1 Ca at 2.31 Å and 3 Eu (1 at 2.41, 1 at 2.68 and 1 at 2.97 Å)"}, "shortest_distances_of_other_pairs_Å": {"Ca–Eu": 3.32, "Eu–Sb": 3.35, "Eu–Eu": 3.99}, "lowest_mixture_of_other_formulas": [{"formula": "Eu5Sb3O14", "space_group": "R-3m", "share_of_atoms": 0.7, "formation_energy_eV_per_atom": -2.626, "structure_is_by_analogy": true}, {"formula": "CaO", "space_group": "Fm-3m", "share_of_atoms": 0.2, "formation_energy_eV_per_atom": -3.219, "structure_is_from": "the Materials Project"}, {"formula": "Eu3O4", "space_group": "Pnma", "share_of_atoms": 0.096, "formation_energy_eV_per_atom": -3.175, "structure_is_from": "the Materials Project"}, {"formula": "Sb", "share_of_atoms": 0.004}], "energy_above_that_mixture_meV_per_atom": -39}, "notes_on_the_results": {"notes": ["The states at the Fermi level are averaged over about 0.1 eV. Its bands overlap so little that this average may be what gives it most of them, so they and the Sommerfeld coefficient are only rough.", "Through its 6 O, Ca shares faces with 2 Eu, edges with 4 Eu, and corners with 2 Eu and 6 Sb. Through its 8 O, Eu shares faces with 1 Ca and 1 Sb, edges with 2 Ca, 4 Eu and 2 Sb, and corners with 1 Ca, 6 Eu and 1 Sb. Through its 6 O, Sb shares faces with 2 Eu, edges with 4 Eu, and corners with 6 Ca and 2 Eu.", "The formation energy is relative to fcc Ca, distorted bcc Eu (antiferromagnetic in r²SCAN), rhombohedral Sb and O₂ molecules.", "The relaxed crystal is itself among the listed phases, one built by analogy with a form of Sr₂CaSbO₆.", "Its Eu has a moment of about 6 μB, which marks it as trivalent, or nearly so. The real trivalent ion has no moment in its ground state, since its orbital moment, which is left out here, cancels its spin. r²SCAN also puts its one empty majority-spin 4f level at or just above the Fermi level, which closes any real gap or makes it far too narrow.", "The magnetic order is undecided, since the lowest states are too close to rank with confidence.", "Any gap is under 0.05 eV, as the valence and conduction bands touch or nearly do. r²SCAN puts europium's filled 4f states too high, which often closes a gap. In that functional the crystal's electrons nearly fill whole bands, so the real one may well be a semiconductor."]}, "run_times": {"relaxation_and_ground_state": ["The learned potential PET-OMat, first guess at the structure, which DFT may not use (20 atoms): 7 s on 4 vCPUs (AMD EPYC).", "r²SCAN single point (20 atoms, 36 k-points, spin-polarised): 54 s on 4 vCPUs (Intel Xeon).", "r²SCAN single point, 18 runs (spin-polarised): from 9 s (20 atoms, 72 k-points, light settings) to 90 s (20 atoms, 336 k-points) on 16 vCPUs, summing to 8.9 min.", "r²SCAN relaxation, 2 runs (20 atoms, 150 k-points, spin-polarised): 47 s (5 steps) and 1.7 min (6 steps) on 16 vCPUs (Intel Xeon).", "r²SCAN single point with band energies (20 atoms, 336 k-points, bands at 256 k-points, spin-polarised): 3.5 min on 16 vCPUs (Intel Xeon).", "r²SCAN single point with density of states (20 atoms, 80 k-points, 640-point k-mesh for the density of states, spin-polarised): 24 s on 16 vCPUs (AMD EPYC).", "r²SCAN+SOC single point with density of states (20 atoms, 80 k-points, 640-point k-mesh for the density of states): 4.5 min on 16 vCPUs (Intel Xeon).", "Together these used 5.3 vCPU-hours."]}}